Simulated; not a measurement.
{"material": "amorphous Al₇₁Y₁₈Si₆P₅ oxide", "family": "silicate glasses and oxynitrides", "design": {"base": "Al", "second": "Si", "second_percent": 6, "third": "P", "third_percent": 5, "fourth": "Y", "fourth_percent": 18, "nitrogen": 0}, "nominal_atomic_percent": {"Al": 27.52, "O": 61.24, "P": 1.94, "Si": 2.33, "Y": 6.98}, "method": "The learned potential PET-MAD-S 1.6 cooled 6 melts of about 99 atoms (starting temperature 3100 to 3500 K) at 69 to 76 K/ps, with its pressure corrected to DFT's, to 45% of their starting temperature, and then to 300 K in a few ps. r²SCAN+rVV10 then relaxed each glass's atoms and volume at 0 K. Springs kept the hot anions from pairing. So fast a quench leaves more disorder than a real glass has, and the composition may really crystallise or unmix. VASP then calculated the cells in r²SCAN+rVV10 at one k-point, without spin. A cell counts as relaxed if no force is over 0.15 eV/Å. A learned potential proposes how the ions follow a strain or a field, and directions in which it slides are pinned. That can leave one cell's modulus a fifth too high. The moduli are Voigt's averages, an upper bound. Neighbours are counted within 1.32 times the cation's usual distance to its three nearest anions, and their means are over the cations. The mean bond length averages each kind of bond's median. The formation energy is from the elements' crystals and molecules, whose runs had their own cutoff and k-meshes, with no correction. The electrons' responses are plain r²SCAN's. The spectrum is of independent electrons on a finer mesh, with the empty bands raised by HSE06's shift. Tauc's line is fitted where α is 30,000 to 200,000 per cm, and no gap is given where it ends well below the cells' lowest transitions. The index is at 633 nm, from ε∞ in a finite field, with that spectrum's dispersion.", "check_against_measurements": {"summary": "Against measurements on dense films and bulk glasses of oxides and oxynitrides, this method's mean error, and its root-mean-square error in a change, were: density 1% low and 5% (45 cases); Young's modulus 18% low and 21% (29 cases); index 1% high and 3% (34 cases); dielectric constant κ 3% low and 37% (76 cases); Tauc gap 13% low and 23% (31 cases, and 1 with no value). Over amorphous materials of all sorts, they were 1% high and 2% for 50 bond lengths, and 1% high and 13% for 53 coordination numbers. No formation energy or thermal conductivity was compared.", "properties": {"density": {"bar": "met", "least_change_taken_as_resolved": "12%"}, "Young's modulus": {"bar": "missed, with an error in a change of 21% (23% among films), against a bar of 11% and 64% for predicting no change", "least_change_taken_as_resolved": "26%"}, "refractive index": {"bar": "missed, with an error in a change of 4.1% among films, against a bar of 3.5% and 19% for predicting no change", "least_change_taken_as_resolved": "7%"}, "dielectric constant κ": {"bar": "missed, with an error in a change of 37% (45% among films), against a bar of 15% and 90% for predicting no change", "least_change_taken_as_resolved": "57%"}, "Tauc gap": {"bar": "missed, with an error in a change of 23%, against a bar of 9% and 39% for predicting no change", "least_change_taken_as_resolved": "26%"}, "mean bond length": {"bar": "missed, with an error in a change of 2.7% among films, against a bar of 2% and 22% for predicting no change", "least_change_taken_as_resolved": "4%"}, "mean coordination number": {"bar": "missed, with an error in a change of 13% (15% among films), against a bar of 10% and 69% for predicting no change", "least_change_taken_as_resolved": "17%"}}}, "density_g_per_cm3": {"mean": 3.526, "standard_error": 0.039, "cells": 6}, "youngs_modulus_gpa": {"mean": 129.334, "standard_error": 5.979, "cells": 6}, "refractive_index": {"mean": 1.719, "standard_error": 0.01, "cells": 4}, "static_dielectric_constant": {"mean": 9.889, "standard_error": 0.604, "cells": 4}, "tauc_gap_ev": {"mean": 6.162, "standard_error": 0.047, "cells": 4}, "mean_coordination": {"mean": 4.848, "standard_error": 0.035, "cells": 6}, "mean_bond_length_angstrom": {"mean": 1.91, "standard_error": 0.005, "cells": 6}, "formation_energy_ev_per_atom": {"mean": -3.288, "standard_error": 0.005, "cells": 6}, "reuss_lower_bound_on_youngs_modulus_gpa": 118.792, "neighbours": {"Al": {"O": {"number": 4.518, "median_distance_angstrom": 1.8}}, "O": {"Al": {"number": 2.03, "median_distance_angstrom": 1.8}, "P": {"number": 0.132, "median_distance_angstrom": 1.531}, "Si": {"number": 0.142, "median_distance_angstrom": 1.635}, "Y": {"number": 0.764, "median_distance_angstrom": 2.321}}, "P": {"O": {"number": 4.0, "median_distance_angstrom": 1.531}}, "Si": {"O": {"number": 4.0, "median_distance_angstrom": 1.635}}, "Y": {"O": {"number": 6.643, "median_distance_angstrom": 2.321}}}, "spectrum": {"note": "Near and below the gap it includes the defect states that so fast a quench leaves.", "photon_energy_ev": [5.2, 5.7, 6.2, 6.7, 7.2, 7.7, 8.2, 8.7, 9.2], "epsilon_2": [0.0, 0.009, 0.052, 0.159, 0.397, 0.846, 1.334, 1.826, 2.173]}, "notes_on_the_results": {"remarks": ["HSE06's highest filled and lowest empty levels at Γ, which may be a defect's, lie 5.37, 5.59, 5.41, 5.65 eV apart in the cells. It puts the six levels on each side of the gap 1.18 eV further apart, on average, than r²SCAN does.", "Tauc's line is fitted to the cells' mean r²SCAN spectrum of independent electrons, raised by that much, where α is 30,000 to 200,000 cm⁻¹. α first reaches 10,000 cm⁻¹ at 6.35 eV and 100,000 cm⁻¹ at 7.40 eV.", "The cells' own indices are 1.716, 1.740, 1.693, 1.727, and those cells' mean density is 3.549 g/cm³."]}, "run_times": ["melt and quench on the learned potential PET-MAD-S 1.6 (with VASP's single points, to correct its pressure), 6 runs (98 to 103 atoms): 6,250 to 6,791 s each on 4 vCPUs (AMD EPYC).", "r²SCAN+rVV10 relaxation in VASP, 6 runs (98 to 103 atoms): 202 to 364 s each on 16 vCPUs (AMD EPYC, Intel Xeon).", "r²SCAN response to a field in VASP, 4 runs (98 to 103 atoms): 672 to 1,595 s each on 16 vCPUs (AMD EPYC, Intel Xeon).", "r²SCAN+rVV10 force constants in VASP, 4 runs (98 to 103 atoms): 550 to 657 s each on 16 vCPUs (AMD EPYC, Intel Xeon).", "r²SCAN+rVV10 elastic constants in VASP, 6 runs (98 to 103 atoms): 742 to 1,019 s each on 16 vCPUs (AMD EPYC, Intel Xeon).", "HSE06 levels in VASP, 4 runs (98 to 103 atoms): 138 to 276 s each on 16 vCPUs (AMD EPYC).", "r²SCAN optical spectrum in VASP, 4 runs (98 to 103 atoms): 459 to 659 s each on 16 vCPUs (AMD EPYC, Intel Xeon)."]}